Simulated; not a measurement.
{"material": "A free film of rock salt (Fm-3m) MgO with (100) faces, 8 layers of cations thick, at +2% biaxial strain, bare", "series": ["A free film of rock salt (Fm-3m) MgO with (100) faces, 8 layers of cations thick, bare. What changes is the strain."], "method": "Plane-wave PAW DFT in VASP 6.6.1, with static nuclei and a 600 eV cutoff, on a neutral periodic film of Mg8O8 with 14 Å of vacuum and a dipole correction. It was cut from the crystal's r²SCAN+rVV10 structure (indexed on a cell of 4.187, 4.187 and 4.187 Å at 90.0°, 90.0° and 90.0°), with a face of 3.020 × 3.020 Å at 90.0°. Energies are on a 3×5 k-mesh that is shifted off Γ. Levels are on a 6×6 one with Γ, which can miss a band's edge, and so are HSE06's energies, as differences from r²SCAN+rVV10's. One-shot HSE06 is HSE06's energy and levels on r²SCAN+rVV10's orbitals, without self-consistency. There is no vibrational energy, substrate or electrode. The learned potential PET-MAD, with an electrostatic term of ours, relaxed 114 arrangements of a face on 1 cut between the layers of cations, with the inside held, and then 10 whole films. With its steps, r²SCAN+rVV10 relaxed 1 structure. No larger cell was searched, and no other phase unless the film fell into it. Every atom was free, with no symmetry. The other functionals' values are single points on that structure and on its crystal's. By our own marks, a film keeps its phase if at most a twentieth of its middle layers' bonds break, as few are new, and as vectors they lie within 0.35 Å of the crystal's on average. A bond that moves by over 1.2 Å counts as broken.", "known_errors": ["r²SCAN+rVV10's bare surface energies, as means over Wulff shapes, against 17 measured on oxides, nearly all by calorimetry on powders: 28% off on average (our mark is 25%), and 7 are too large in size; the changes between them are 79% off (mark 50%), and 37 of 49 go the right way. This missed our marks. The measurements disagree too: monoclinic ZrO2 has 3.45 J/m² by its heat of solution (Radha et al., 2009), and 1.93 by that of adsorbing water (Drazin and Castro, 2015).", "r²SCAN+rVV10's shifts of the outer atoms, against 18 from diffraction on TiO2, Al2O3, MgO and ZnO: 64% off on average (our mark is 40%), and 12 are too large in size; 16 of 18 have the right sign. This missed our marks.", "The crystals' ionisation energies in HSE06, one-shot or self-consistent, against 9 from photoemission on oxides and GaN: 7% off on average (our mark is 10%), and 3 are too large in size; the changes between them are 71% off (mark 50%), and 24 of 27 go the right way. This missed our marks.", "A search with twice the effort, from another seed, found a lower form, by over 0.02 J/m², in 0 of 40 bare films that keep their phase. The largest gain was 0.00 J/m², or 0% of their mean surface energy.", "The records give the forms so found, but a film with no such start may have missed as much.", "In PBEsol, Quantum ESPRESSO's energies for each area differ from VASP's by 1.1% on average, in 82 of our bare films.", "On average over the 12 of our bare MgO films that had both, one-shot HSE06 differs from self-consistent HSE06 by 0.3% in the energy for each area, +0.18 eV (+3.1%) in the ionisation energy and +0.05 eV (+1.3%) in the gap."], "thickness_at_the_crystal's_density_nm": 1.66, "r²SCAN+rVV10_phase": "Of the 36 bonds that its middle has as cut, it has broken 0, and it has made 0 new. As vectors they lie 0.00 Å from the crystal's. The coordination there is 6.0. So it keeps its phase.", "energies": {"about": "The film's energy over that of its crystal under the same strain, for the area of its two faces, so it's their mean.", "surface_energy_J_per_m2": {"r²SCAN+rVV10": 1.373, "r²SCAN": 1.193, "PBEsol": 1.09, "LDA": 1.29, "one-shot HSE06": 1.081, "spread_as_percent_of_the_main_value": 21}, "the_compound's_usual_phase": "rock salt (Fm-3m)", "the_film's_energy_over_that_phase's_crystal_meV_per_cation": {"r²SCAN+rVV10": 211.0, "r²SCAN": 182.0, "PBEsol": 161.1, "LDA": 208.0, "one-shot HSE06": 164.1}, "its_own_crystal's_part_of_that_meV_per_cation": {"r²SCAN+rVV10": 15.6, "r²SCAN": 12.3, "PBEsol": 6.0, "LDA": 24.4, "one-shot HSE06": 10.3}}, "r²SCAN+rVV10_stress": {"about": "The film's stress beyond its crystal's, as the mean of its two faces. It's positive where a face would shrink, and x is along the cell's first axis.", "surface_stress_N_per_m": {"xx": 3.65, "yy": 3.65, "xy": 0.0}, "the_crystal's_own_GPa": {"xx": 6.46, "yy": 6.46, "xy": 0.0}}, "levels_eV": {"the_top's_vacuum_over_the_bottom's": {"r²SCAN+rVV10": 0.0, "r²SCAN": 0.0, "PBEsol": 0.0, "LDA": 0.0}, "about_the_edges": "Against the vacuum beside each face. The film's own edges are its last filled and first empty levels, wherever in the film they lie. The crystal's edges are those of the bulk, placed by the mean potential at the middle layers' cations, so they leave out surface states and confinement.", "the_film's_own_edges": {"r²SCAN+rVV10": {"top": {"ionisation_energy": 5.46, "electron_affinity": 1.32}, "bottom": {"ionisation_energy": 5.46, "electron_affinity": 1.32}, "gap": 4.15}, "one-shot HSE06": {"top": {"ionisation_energy": 6.23, "electron_affinity": 1.26}, "bottom": {"ionisation_energy": 6.23, "electron_affinity": 1.26}, "gap": 4.97}}, "the_crystal's_edges": {"r²SCAN+rVV10": {"top": {"ionisation_energy": 5.45, "electron_affinity": 0.03}, "bottom": {"ionisation_energy": 5.45, "electron_affinity": 0.03}, "gap": 5.43}, "one-shot HSE06": {"top": {"ionisation_energy": 6.22, "electron_affinity": -0.04}, "bottom": {"ionisation_energy": 6.22, "electron_affinity": -0.04}, "gap": 6.26}}}, "r²SCAN+rVV10_structure": {"about": "Coordinations are Hoppe's effective ones, with their weighted bond lengths. An anion's charge is Bader's, with its hydrogens'. A face's anions are those down to 1.2 Å under its outer layer of cations.", "space_group_within_0.05_A": "P4/nmm", "its_cut_leaves_two_like_faces": true, "the_crystal": {"coordination": 6.0, "bond_A": 2.111, "bader_charge_e": 1.67, "anions": ["1 O on 6 cations at 2.11 Å, -1.67 e"]}, "layers_of_cations_from_the_top": {"coordination": [5.0, 6.0, 6.0, 6.0, 6.0, 6.0, 6.0, 5.0], "bond_A": [2.117, 2.116, 2.111, 2.111, 2.111, 2.111, 2.116, 2.117], "bader_charge_e": [1.68, 1.67, 1.67, 1.67, 1.67, 1.67, 1.67, 1.68]}, "spacings_between_them_A": [2.047, 2.077, 2.07, 2.072, 2.07, 2.077, 2.047], "their_changes_from_the_crystal's_percent": [-1.1, 0.3, 0.0, 0.1, 0.0, 0.3, -1.1], "each_face's_anions_and_any_foreign_ones_inside": {"top": ["1 O on 5 cations at 2.13 Å, -1.68 e"], "bottom": ["1 O on 5 cations at 2.13 Å, -1.68 e"]}, "cell_A": [[3.02, 0.0, 0.0], [0.0, 3.02, 0.0], [0.0, 0.0, 28.5]], "fractional_positions": {"O": "0.4986 0.4985 0.7553; 0.9986 0.9985 0.6816; 0.4986 0.4984 0.6090; 0.9986 0.9984 0.5363; 0.4987 0.4985 0.4637; 0.9987 0.9985 0.3910; 0.4988 0.4985 0.3184; 0.9988 0.9986 0.2447", "Mg": "0.9987 0.9985 0.7537; 0.4986 0.4985 0.6819; 0.9986 0.9984 0.6090; 0.4986 0.4984 0.5363; 0.9987 0.9985 0.4637; 0.4987 0.4985 0.3910; 0.9988 0.9985 0.3181; 0.4988 0.4986 0.2463"}}, "run_times": ["a crystal's r²SCAN+rVV10 relaxation in VASP, with steps from PET-MAD, 2 runs (2 atoms): 89 to 114 s each on 8 vCPUs (AMD EPYC, Intel Xeon).", "a search of the faces with the learned potential PET-MAD, 2 runs (16 atoms): 52 to 78 s each on 16 vCPUs (AMD EPYC).", "a film's r²SCAN+rVV10 relaxation in VASP, with steps from PET-MAD (16 atoms): 208 s on 16 vCPUs (AMD EPYC).", "a film's single points in VASP, in r²SCAN+rVV10, r²SCAN, PBEsol and the LDA, with Bader's charges by critic2 (16 atoms): 230 s on 16 vCPUs (AMD EPYC).", "a film's one-shot HSE06 single point in VASP, after one in r²SCAN+rVV10 (16 atoms): 209 s on 16 vCPUs (AMD EPYC).", "a crystal's single points in VASP, in r²SCAN+rVV10, r²SCAN, PBEsol and the LDA, with Bader's charges by critic2, 3 runs (2 atoms): 55 to 153 s each on 8 vCPUs (AMD EPYC, Intel Xeon).", "a crystal's one-shot HSE06 single point in VASP, after one in r²SCAN+rVV10, 3 runs (2 atoms): 62 to 100 s each on 8 vCPUs (AMD EPYC, Intel Xeon)."]}